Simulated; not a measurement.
{"formula": "NaPbMnCl6", "space_group": "C2", "property": "band gap", "method": {"name": "HSE06, without phonons or spin–orbit coupling, but for the values that name the coupling", "program": "dft", "known_error": "In our tests on 44 magnetic insulators of 3d metals, HSE06 missed the measured gap, mostly an edge of absorption, by 0.7 eV on average, and was usually too wide."}, "notes": ["The least direct gap is taken within one spin.", "HSE06's band edges were sought on its k-mesh, at points where the ground state's bands lie at or near their edges, and where its own levels pointed to a narrower gap. So a place that symmetry doesn't fix is usually taken from those bands, and is only rough.", "HSE06 can hold up moments and open a false gap in a compound that is really a metal, as many with one d electron or a mixed valence are.", "That is with the moments along c, and is only an estimate, since a magnet's band edges may be other states in the two methods.", "Coordinates of k are in the reciprocal axes of the conventional cell.", "The remaining notes are on the crystal's structure and ground state.", "r²SCAN+U+rVV10 can choose the wrong magnetic order, or give one to a crystal that really has none."], "caution": "The crystal's structure or ground state is in some doubt; see the notes after the results.", "values": {"band_gap_eV": 1.34, "gap_type": "indirect", "valence_top_at": "near k = (0.24, 0, −0.44)", "conduction_bottom_at": "Γ", "least_direct_gap_eV": 1.48, "least_direct_gap_at": "near k = (0.26, 0, −0.34)", "band_gap_with_spin_orbit_eV": 1.33, "sizes_of_the_largest_moments_within_atomic_spheres_μB": {"Mn": 3.78}}, "structure": {"cell": {"a": 6.725, "b": 11.396, "c": 6.081, "beta": 91.11}, "sites": [["Na", "2a", 0, 0, 0], ["Pb", "2b", 0, 0.3182, 0.5], ["Mn", "2a", 0, 0.6621, 0], ["Cl", "4c", 0.14, 0.809, 0.2234], ["Cl", "4c", 0.1498, 0.5201, 0.218], ["Cl", "4c", 0.1905, 0.1565, 0.2532]], "relaxed_in": "r²SCAN+U+rVV10 (U = 1.7 eV on Mn)", "starting_structure": "a calculated one from the Alexandria database"}, "ground_state": {"method": "r²SCAN+U+rVV10", "program": "dft", "energy_above_hull_meV_per_atom": 45, "band_gap_eV": 0.49, "band_gap_with_spin_orbit_eV": 0.48, "magnetic_order": "ferromagnetic"}, "notes_on_the_results": {"notes": ["Both edges belong to the majority spin.", "The gap with spin–orbit coupling is HSE06's, less the 0.01 eV that the coupling takes from the gap in r²SCAN+U+rVV10 on this structure.", "The coupling changes the ground state's gap by at most a third, and on average narrows its direct gaps by under a third of the least one, so the bands are taken not to be inverted by it.", "The remaining notes are on the crystal's structure and ground state.", "The crystal's relaxation began in space group P312 with 9 atoms in the primitive cell, and didn't keep that symmetry."]}, "run_times": {"this_property": ["HSE06 single point with band energies (9 atoms, 36 k-points, bands at 8 k-points, spin-polarised): 62 s on 16 vCPUs (Intel Xeon)."]}}